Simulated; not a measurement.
{"formula": "CuInHfS4", "space_group": "Imma", "property": "elastic stiffness", "method": {"name": "r²SCAN, from the stresses under strains of about 1% with the atoms relaxed, at 0 K", "program": "dft", "known_error": "In our tests of r²SCAN on semiconductors and insulators without moments, the bulk modulus was typically 6% from the measured one (167 crystals), and the shear modulus 4%, mostly too high (57)."}, "notes": ["The constants are the independent ones, in Voigt's notation, with x along a and y in the plane of a and b.", "The first three moduli are a polycrystal's, as Hill's means of Reuss's and Voigt's bounds, and they give the sound speeds and the Debye temperature. The hydrostatic bulk modulus is a single crystal's, in the limit of zero pressure. The minimum conductivity is Cahill's estimate of what vibrations alone would carry in the same solid fully disordered, at high temperature, and isn't the crystal's.", "An elastically stable crystal can still have unstable vibrations.", "The values leave out spin–orbit coupling.", "The remaining notes are on the crystal's structure and ground state.", "r²SCAN puts Cu's and Ag's filled d levels too high, so such a compound's gap is typically 0.6 to 1.1 eV too narrow, and can close."], "structure": {"cell": {"a": 7.321, "b": 7.398, "c": 10.643}, "sites": [["Cu", "4e", 0, 0.25, 0.6203], ["In", "4a", 0, 0, 0], ["Hf", "4c", 0.25, 0.25, 0.25], ["S", "8h", 0, 0.0093, 0.2546], ["S", "8i", 0.2469, 0.25, 0.0085]], "relaxed_in": "r²SCAN", "starting_structure": "a calculated one from the Alexandria database"}, "values": {"bulk_modulus_GPa": 82.4, "shear_modulus_GPa": 34.8, "young_modulus_GPa": 91.6, "poisson_ratio": 0.31, "elastically_stable": true, "elastic_constants_GPa": {"C11": 151, "C12": 44.8, "C13": 58.3, "C22": 137, "C23": 68.3, "C33": 113, "C44": 42.7, "C55": 40.8, "C66": 22.8}, "density_g_per_cm3": 5.59, "hydrostatic_bulk_modulus_GPa": 82.3, "bulk_modulus_bounds_GPa": [82.3, 82.5], "shear_modulus_bounds_GPa": [33.2, 36.5], "universal_anisotropy_index": 0.5, "bulk_over_shear_modulus": 2.37, "young_moduli_along_x_y_z_GPa": [120, 94.5, 69.2], "linear_compressibilities_along_x_y_z_per_TPa": [3.71, 3.77, 4.66], "longitudinal_sound_speed_km_per_s": 4.8, "transverse_sound_speed_km_per_s": 2.5, "mean_sound_speed_km_per_s": 2.79, "debye_temperature_K": 304, "minimum_lattice_thermal_conductivity_W_per_m_K": 0.73}, "ground_state": {"method": "r²SCAN", "program": "dft", "energy_above_hull_meV_per_atom": 26, "magnetic_order": "none"}, "run_times": {"this_property": ["r²SCAN relaxation in a fixed cell for the elastic constants, 7 runs (14 atoms, 200 k-points): from 11 s (1 step) to 81 s (5 steps) on 16 vCPUs (AMD EPYC), summing to 3.8 min."]}}